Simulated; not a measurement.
{"material": "amorphous Ti₀.₈Er₀.₂O₁.₆₃N₀.₁₈ on monolayer MoS₂", "family": "amorphous insulators on monolayer channels", "design": {"channel": "MoS2", "host": "Ti", "guest": "Er", "share": 0.2, "nitrogen": 0.1}, "what": "one periodic stack of amorphous Ti₀.₈Er₀.₂O₁.₆₃N₀.₁₈ and monolayer MoS₂, with two interfaces", "formula": "Er8Mo12Ti33H8N8O70S24", "method": "A stack is periodic, with one perfect trigonal prismatic sheet of 12 formula units between the two faces of a film of the insulator. The film was melted and quenched alone by the learned potential PET-MAD, with every mass set to 25 u, and four hydrogens on each face, which extra anions balance (two H₂O in an oxide). Restraints kept it within 21 Å, the anions apart, and each hydrogen on an anion near its face. That potential, with D3's dispersion, laid the sheet on the film and set the stack's height. Then r²SCAN+rVV10 relaxed its atoms for up to about eight steps at Γ, and r²SCAN at one other k-point lined up the sheet and the film's middle by the potentials at their atoms. The insulator's edges are medians over 6 cells of the glass alone, which PET-MAD quenched and r²SCAN relaxed. They are from PBE0 with 1/ε∞ of exact exchange, in one snapshot of PET-MAD's zero-point and 300 K vibrations. The sheet is cut from the 2H crystal, as r²SCAN+rVV10 relaxes that. Its edges are the free sheet's in HSE06, each moved as spin–orbit coupling moves r²SCAN's. The code is our DFT code, but for the crystal, the spin–orbit shifts and the glass's ε∞, which are VASP's.", "check_against_measurements": {"summary": "This method failed its check, against 20 barriers for holes by photoemission on MoS₂ and WS₂ of one or more layers. A change of insulator was 1.31 eV off (root mean square), where 0.5 was allowed and predicting no change gives 1.28. The values were 1.0 eV off, and the worst, one each of TiO₂ and ZnO, 2.5 eV. Three changes of channel on silica were 0.95 eV off, against 0.57. Six conduction edges by internal photoemission were from 0.4 eV too low to 1.4 eV too high. These figures are from before hydrogen was tethered to the anions in the melt. The channel's gap, which the barrier for electrons subtracts, is unchecked, as are the density, the permittivity and the bonds.", "properties": {}}, "known_limit": "Where our DFT code holds a lanthanide's 4f shell in the core, it uses pslibrary's PAW files with an added f projector. That projector was set by agreement with VASP, so a repeat in VASP isn't wholly independent.", "caveats": ["The barriers rest on the dipoles of the film's faces, which the potential and the assumed amount of hydrogen set, and the standard errors leave that out. The potential feels no long-range field, and nothing keeps a film unpolarised. So a stack's barriers are for the film's middle, between faces whose own can differ by 2 eV. An insulator that is grown on a sheet may meet it quite differently, and its screening of the sheet's gap isn't included.", "A stack has a gap if r²SCAN gives it over 0.3 eV at its one k-point. The others are averaged in, and the mean is unsound if they are the majority.", "The learned potential treated Er as Y. DFT has Er with its 4f shell in the core, so the edges leave out any 4f levels.", "By our own rule, a cell is partly crystallised if its cations' strongest Bragg peak is over half a perfect crystal's. Glassy ones have 0.15 to 0.4 of it, and some lie between.", "The hybrid's gaps of these glasses can miss those of real films by about 2 eV either way. Silica's is 9.9 eV against a measured 8.9 (Afanas'ev and Stesmans, 2000).", "The quick quench leaves defects in some films, such as molecules of water, or silicon with under four anions."], "against_photoemission": "This very pair wasn't compared. In the check's TiO₂ on monolayer MoS₂, the barrier for holes is within 0.1 eV of one group's measured value. In the check's TiO₂ on multilayer MoS₂, the barrier for holes is 2.49 eV above one group's measured value. Those two groups' measurements conflict by about 2.5 eV, once the calculated change with thickness is allowed for. Nitrogen moves the valence edge, and this design may miss by another amount.", "this_stack": {"electron_barrier_ev": 1.006, "hole_barrier_ev": 0.975, "r2scan_gap_at_one_k_point_ev": 2.122}, "mean_of_all_stacks": {"electron_barrier_ev": 0.804, "hole_barrier_ev": 1.172, "percent_with_a_gap": 93.75}, "partly_crystallised": false, "strongest_bragg_peak_of_the_cations": 0.222, "closest_pair_across_without_hydrogen": {"atoms": "S–O", "angstrom": 2.98}, "hydrogens_on_no_anion": 0, "oxygens_with_two_or_more_hydrogens": 0, "quench_ps": 14.4, "structure_from_learned_potential": {"lattice_angstrom": [[11.0, 0.0, 0.0], [-5.5, 9.526, 0.0], [0.0, 0.0, 24.191]], "sites_fractional": [["Mo", 0.1569, 0.6657, 0.0431], ["S", 0.8219, 0.332, 0.9785], ["S", 0.824, 0.333, 0.1068], ["Mo", 0.3229, 0.9976, 0.0442], ["S", 0.9904, 0.6668, 0.9787], ["S", 0.9902, 0.6652, 0.1074], ["Mo", 0.1571, 0.1645, 0.0441], ["S", 0.8237, 0.8322, 0.9795], ["S", 0.8238, 0.8322, 0.1081], ["Mo", 0.3241, 0.4991, 0.0436], ["S", 0.9913, 0.1632, 0.9796], ["S", 0.9903, 0.1662, 0.1077], ["Mo", 0.49, 0.8317, 0.0437], ["S", 0.1582, 0.4994, 0.9788], ["S", 0.1556, 0.4989, 0.1072], ["Mo", 0.4907, 0.332, 0.044], ["S", 0.1575, 0.9987, 0.9798], ["S", 0.1564, 0.9979, 0.1083], ["Mo", 0.6572, 0.6657, 0.0437], ["S", 0.3239, 0.3314, 0.9797], ["S", 0.3237, 0.3322, 0.1082], ["Mo", 0.8238, 0.9982, 0.0438], ["S", 0.4911, 0.666, 0.9795], ["S", 0.4908, 0.666, 0.1081], ["Mo", 0.656, 0.1645, 0.0434], ["S", 0.3243, 0.8327, 0.9795], ["S", 0.3229, 0.8308, 0.108], ["Mo", 0.8236, 0.5, 0.0429], ["S", 0.4887, 0.1641, 0.9799], ["S", 0.4906, 0.1651, 0.1083], ["Mo", 0.9902, 0.8322, 0.0436], ["S", 0.6561, 0.4987, 0.9793], ["S", 0.6582, 0.4996, 0.1078], ["Mo", 0.9907, 0.3316, 0.0426], ["S", 0.6571, 0.9984, 0.9793], ["S", 0.6569, 0.999, 0.1079], ["Er", 0.5513, 0.5919, 0.4224], ["Ti", 0.4787, 0.1504, 0.7936], ["O", 0.9134, 0.8995, 0.5222], ["N", 0.0227, 0.8379, 0.4401], ["O", 0.3062, 0.7243, 0.4884], ["N", 0.216, 0.8028, 0.6789], ["Er", 0.9783, 0.7164, 0.8031], ["Ti", 0.6269, 0.4316, 0.5249], ["O", 0.6619, 0.6027, 0.5806], ["O", 0.3668, 0.3597, 0.6605], ["Ti", 0.7743, 0.2085, 0.3362], ["O", 0.812, 0.5145, 0.8305], ["O", 0.5297, 0.9661, 0.481], ["Ti", 0.8491, 0.9254, 0.7853], ["O", 0.5929, 0.4354, 0.3818], ["O", 0.9489, 0.331, 0.3918], ["Ti", 0.8072, 0.6453, 0.6558], ["O", 0.1586, 0.0846, 0.6804], ["N", 0.938, 0.1018, 0.5985], ["O", 0.0772, 0.206, 0.4536], ["O", 0.9634, 0.2876, 0.8657], ["Ti", 0.3066, 0.8463, 0.7547], ["O", 0.7495, 0.8, 0.3886], ["N", 0.3322, 0.2181, 0.4254], ["Ti", 0.6014, 0.1069, 0.6166], ["O", 0.3107, 0.9575, 0.3793], ["Ti", 0.058, 0.3026, 0.7902], ["Ti", 0.842, 0.2659, 0.7078], ["O", 0.663, 0.178, 0.3971], ["N", 0.2031, 0.6309, 0.5972], ["N", 0.6688, 0.8716, 0.5818], ["O", 0.0711, 0.0227, 0.3612], ["O", 0.6369, 0.0652, 0.2967], ["O", 0.5981, 0.2928, 0.4749], ["Ti", 0.3222, 0.6842, 0.6614], ["Ti", 0.3609, 0.4811, 0.7198], ["O", 0.2726, 0.9695, 0.4808], ["O", 0.6944, 0.0641, 0.6697], ["Ti", 0.7961, 0.9544, 0.6398], ["O", 0.0097, 0.4076, 0.5341], ["Ti", 0.0317, 0.2279, 0.3824], ["Ti", 0.9168, 0.6532, 0.4751], ["Ti", 0.4534, 0.9696, 0.3233], ["O", 0.4492, 0.8206, 0.719], ["O", 0.7347, 0.2206, 0.5657], ["O", 0.9667, 0.3554, 0.6477], ["O", 0.8269, 0.3798, 0.3064], ["Er", 0.2986, 0.6165, 0.2987], ["O", 0.9107, 0.5219, 0.4292], ["O", 0.7436, 0.8938, 0.7203], ["Ti", 0.5179, 0.263, 0.4006], ["O", 0.4697, 0.4428, 0.499], ["O", 0.1817, 0.7288, 0.8013], ["O", 0.5206, 0.3024, 0.7453], ["O", 0.182, 0.9286, 0.5941], ["O", 0.2253, 0.5353, 0.7067], ["O", 0.2661, 0.4651, 0.4625], ["O", 0.8152, 0.4747, 0.5316], ["O", 0.6124, 0.7782, 0.4823], ["O", 0.7081, 0.3132, 0.6584], ["N", 0.0277, 0.1159, 0.8148], ["Ti", 0.5447, 0.3266, 0.6676], ["O", 0.7356, 0.6228, 0.4793], ["O", 0.8231, 0.0969, 0.4824], ["Ti", 0.2579, 0.9962, 0.6639], ["O", 0.4707, 0.9327, 0.5912], ["O", 0.7939, 0.7611, 0.8181], ["O", 0.9371, 0.3781, 0.7672], ["O", 0.4657, 0.8539, 0.382], ["O", 0.363, 0.8405, 0.2763], ["O", 0.913, 0.686, 0.3378], ["O", 0.8613, 0.8224, 0.6356], ["O", 0.5207, 0.3466, 0.5878], ["O", 0.4687, 0.5989, 0.3401], ["Ti", 0.4354, 0.4825, 0.5941], ["O", 0.63, 0.5181, 0.6825], ["O", 0.9252, 0.5815, 0.6264], ["Ti", 0.1111, 0.7239, 0.6095], ["Ti", 0.5029, 0.8272, 0.5379], ["Ti", 0.2238, 0.5229, 0.5298], ["O", 0.6771, 0.1758, 0.7608], ["Ti", 0.9426, 0.5354, 0.3508], ["Er", 0.7872, 0.3139, 0.8405], ["Ti", 0.9617, 0.0904, 0.5232], ["O", 0.8597, 0.0935, 0.3534], ["O", 0.3031, 0.1493, 0.8239], ["Ti", 0.6243, 0.9763, 0.7527], ["Er", 0.8091, 0.297, 0.4714], ["O", 0.4475, 0.1207, 0.651], ["Ti", 0.9255, 0.8354, 0.3743], ["O", 0.4458, 0.6103, 0.655], ["O", 0.4689, 0.1698, 0.3242], ["O", 0.0213, 0.9187, 0.7635], ["O", 0.4671, 0.9694, 0.798], ["O", 0.9411, 0.176, 0.7209], ["Ti", 0.2079, 0.0274, 0.4095], ["Ti", 0.1172, 0.9286, 0.5213], ["O", 0.2048, 0.2933, 0.7444], ["Er", 0.6603, 0.5373, 0.7765], ["Ti", 0.3646, 0.8745, 0.4453], ["Er", 0.1163, 0.2573, 0.6488], ["Ti", 0.1659, 0.0998, 0.7628], ["Er", 0.6858, 0.9529, 0.417], ["O", 0.1706, 0.3477, 0.3329], ["O", 0.2952, 0.5174, 0.2273], ["Ti", 0.2704, 0.3032, 0.4855], ["O", 0.5637, 0.2328, 0.8535], ["O", 0.4751, 0.5533, 0.7742], ["O", 0.039, 0.7268, 0.5346], ["O", 0.202, 0.4635, 0.8197], ["O", 0.1587, 0.1156, 0.5254], ["Ti", 0.7262, 0.7662, 0.5397], ["Ti", 0.8904, 0.4003, 0.5894], ["O", 0.2956, 0.017, 0.7459], ["O", 0.4228, 0.6344, 0.5544], ["O", 0.8642, 0.6516, 0.7262], ["O", 0.1171, 0.6019, 0.3385], ["N", 0.2459, 0.3777, 0.5653], ["O", 0.7216, 0.9824, 0.8124], ["H", 0.2213, 0.3137, 0.3115], ["H", 0.5066, 0.5585, 0.3148], ["H", 0.5288, 0.2342, 0.2961], ["H", 0.2777, 0.463, 0.1944], ["H", 0.0385, 0.3453, 0.8908], ["H", 0.0384, 0.1093, 0.8565], ["H", 0.3166, 0.2154, 0.8526], ["H", 0.2035, 0.5521, 0.8157]]}, "structure_after_r2scan": {"lattice_angstrom": [[11.0, 0.0, 0.0], [-5.5, 9.526, 0.0], [0.0, 0.0, 24.191]], "sites_fractional": [["Mo", 0.1444, 0.6583, 0.0356], ["S", 0.8093, 0.3245, 0.971], ["S", 0.8113, 0.3253, 0.0998], ["Mo", 0.3107, 0.9908, 0.0368], ["S", 0.9779, 0.6594, 0.971], ["S", 0.9776, 0.6578, 0.1002], ["Mo", 0.1445, 0.1579, 0.0366], ["S", 0.8109, 0.8251, 0.9714], ["S", 0.8107, 0.8246, 0.1008], ["Mo", 0.3114, 0.4918, 0.0358], ["S", 0.9781, 0.1561, 0.972], ["S", 0.9774, 0.1588, 0.1007], ["Mo", 0.4777, 0.8248, 0.036], ["S", 0.1452, 0.4919, 0.9712], ["S", 0.1439, 0.4914, 0.1001], ["Mo", 0.4778, 0.3246, 0.0364], ["S", 0.1447, 0.9915, 0.9718], ["S", 0.1438, 0.9909, 0.1011], ["Mo", 0.6442, 0.6582, 0.0359], ["S", 0.3111, 0.3241, 0.9715], ["S", 0.3113, 0.3255, 0.1008], ["Mo", 0.8106, 0.9913, 0.0363], ["S", 0.478, 0.6585, 0.9712], ["S", 0.4777, 0.6584, 0.1005], ["Mo", 0.6434, 0.1575, 0.036], ["S", 0.3114, 0.8256, 0.9714], ["S", 0.3107, 0.8234, 0.1008], ["Mo", 0.8107, 0.4921, 0.0355], ["S", 0.4755, 0.1567, 0.9724], ["S", 0.4779, 0.1579, 0.1012], ["Mo", 0.9774, 0.825, 0.0361], ["S", 0.6431, 0.4911, 0.9712], ["S", 0.6451, 0.492, 0.1006], ["Mo", 0.9778, 0.3246, 0.0353], ["S", 0.6444, 0.9915, 0.9713], ["S", 0.6439, 0.9914, 0.1007], ["Er", 0.5587, 0.5987, 0.426], ["Ti", 0.4829, 0.1544, 0.7971], ["O", 0.9202, 0.9058, 0.5231], ["N", 0.0262, 0.8381, 0.4409], ["O", 0.3106, 0.7263, 0.4904], ["N", 0.2178, 0.806, 0.6819], ["Er", 0.9815, 0.7182, 0.8012], ["Ti", 0.6316, 0.4345, 0.5265], ["O", 0.6682, 0.6053, 0.5826], ["O", 0.3709, 0.3593, 0.6632], ["Ti", 0.7729, 0.2043, 0.3395], ["O", 0.8171, 0.5187, 0.8296], ["O", 0.5362, 0.969, 0.4863], ["Ti", 0.8524, 0.926, 0.788], ["O", 0.5964, 0.4414, 0.3862], ["O", 0.9498, 0.3308, 0.3943], ["Ti", 0.8088, 0.6456, 0.6557], ["O", 0.1606, 0.0887, 0.6843], ["N", 0.9482, 0.1063, 0.6021], ["O", 0.0828, 0.2086, 0.4544], ["O", 0.9679, 0.2971, 0.8662], ["Ti", 0.3101, 0.8502, 0.7567], ["O", 0.7505, 0.8026, 0.3931], ["N", 0.3352, 0.2174, 0.4271], ["Ti", 0.6039, 0.1081, 0.6187], ["O", 0.312, 0.9525, 0.3814], ["Ti", 0.063, 0.3081, 0.7909], ["Ti", 0.8473, 0.2703, 0.708], ["O", 0.6674, 0.1701, 0.4019], ["N", 0.208, 0.6352, 0.5999], ["N", 0.6753, 0.875, 0.5849], ["O", 0.0743, 0.0203, 0.362], ["O", 0.6379, 0.0622, 0.299], ["O", 0.6059, 0.2963, 0.4764], ["Ti", 0.3259, 0.6841, 0.6639], ["Ti", 0.3683, 0.4834, 0.7217], ["O", 0.277, 0.9707, 0.4829], ["O", 0.6998, 0.0679, 0.6719], ["Ti", 0.8048, 0.9599, 0.6424], ["O", 0.0143, 0.4091, 0.5346], ["Ti", 0.0325, 0.2297, 0.384], ["Ti", 0.921, 0.6538, 0.4767], ["Ti", 0.4562, 0.9631, 0.3269], ["O", 0.4517, 0.8213, 0.7223], ["O", 0.7381, 0.2237, 0.5679], ["O", 0.9723, 0.3575, 0.6483], ["O", 0.812, 0.375, 0.3122], ["Er", 0.293, 0.6035, 0.3018], ["O", 0.914, 0.5229, 0.4301], ["O", 0.7529, 0.8994, 0.7226], ["Ti", 0.5214, 0.2668, 0.4032], ["O", 0.4744, 0.445, 0.5011], ["O", 0.1834, 0.7309, 0.8026], ["O", 0.5304, 0.3085, 0.7489], ["O", 0.1863, 0.9331, 0.5966], ["O", 0.2279, 0.5323, 0.7078], ["O", 0.2712, 0.4676, 0.4648], ["O", 0.8211, 0.4764, 0.5319], ["O", 0.6189, 0.782, 0.4862], ["O", 0.712, 0.3163, 0.6616], ["N", 0.0297, 0.12, 0.8162], ["Ti", 0.5484, 0.3287, 0.6704], ["O", 0.7401, 0.6251, 0.4817], ["O", 0.8307, 0.1044, 0.4855], ["Ti", 0.2602, 0.9995, 0.6664], ["O", 0.4744, 0.932, 0.5957], ["O", 0.7965, 0.7596, 0.8191], ["O", 0.9422, 0.384, 0.7671], ["O", 0.4771, 0.8596, 0.3873], ["O", 0.3656, 0.8272, 0.2823], ["O", 0.9075, 0.6868, 0.3378], ["O", 0.8652, 0.8232, 0.6351], ["O", 0.5282, 0.3505, 0.5904], ["O", 0.4609, 0.5928, 0.3463], ["Ti", 0.4376, 0.4819, 0.5954], ["O", 0.6322, 0.5209, 0.6847], ["O", 0.9284, 0.5831, 0.6276], ["Ti", 0.1152, 0.7279, 0.6116], ["Ti", 0.5083, 0.8285, 0.5414], ["Ti", 0.2287, 0.5241, 0.5315], ["O", 0.6846, 0.1786, 0.7632], ["Ti", 0.9357, 0.5361, 0.351], ["Er", 0.7936, 0.3213, 0.8383], ["Ti", 0.9688, 0.0964, 0.526], ["O", 0.8606, 0.091, 0.3573], ["O", 0.3086, 0.1546, 0.8275], ["Ti", 0.6276, 0.9792, 0.7555], ["Er", 0.8149, 0.3008, 0.473], ["O", 0.4505, 0.1233, 0.6534], ["Ti", 0.9254, 0.8367, 0.3757], ["O", 0.45, 0.6116, 0.6574], ["O", 0.4758, 0.1706, 0.3284], ["O", 0.0251, 0.9211, 0.7669], ["O", 0.4719, 0.9751, 0.8003], ["O", 0.95, 0.1835, 0.7225], ["Ti", 0.209, 0.0237, 0.4107], ["Ti", 0.1217, 0.9308, 0.5231], ["O", 0.2113, 0.2972, 0.7476], ["Er", 0.6671, 0.5427, 0.7772], ["Ti", 0.3723, 0.8789, 0.4489], ["Er", 0.1236, 0.2641, 0.6527], ["Ti", 0.1702, 0.1034, 0.7657], ["Er", 0.692, 0.9577, 0.4226], ["O", 0.1664, 0.349, 0.3312], ["O", 0.3136, 0.5228, 0.2288], ["Ti", 0.2748, 0.3031, 0.4857], ["O", 0.5738, 0.2367, 0.8563], ["O", 0.4816, 0.5555, 0.7766], ["O", 0.0424, 0.7309, 0.5366], ["O", 0.2029, 0.4704, 0.8217], ["O", 0.1649, 0.1192, 0.5258], ["Ti", 0.7353, 0.7707, 0.5427], ["Ti", 0.8957, 0.4033, 0.59], ["O", 0.2996, 0.0216, 0.7488], ["O", 0.4265, 0.6343, 0.557], ["O", 0.8664, 0.655, 0.7268], ["O", 0.1053, 0.5909, 0.332], ["N", 0.2491, 0.3779, 0.5683], ["O", 0.7218, 0.9796, 0.8152], ["H", 0.2131, 0.3115, 0.309], ["H", 0.4992, 0.5537, 0.3206], ["H", 0.5384, 0.2336, 0.3004], ["H", 0.2698, 0.4659, 0.1967], ["H", 0.0455, 0.3671, 0.8875], ["H", 0.0383, 0.115, 0.8581], ["H", 0.3211, 0.2192, 0.8569], ["H", 0.2007, 0.5568, 0.818]]}, "definitions": "The barrier for holes is the channel's valence edge less the insulator's, and that for electrons is the insulator's conduction edge less the channel's. By our own rule, the glass's valence edge passes over one filled level for every 20 anions, which in oxides usually puts it 0.2 to 0.7 eV under the highest, and with nitrogen can put it further. Its conduction edge passes over up to as many empty levels that are spread over fewer than ten atoms.", "run_times": ["r²SCAN and HSE06 on the channel in our DFT code, 2 runs (3 to 12 atoms): 8 to 30 s each on 16 vCPUs (AMD EPYC, Intel Xeon).", "melt, quench and vibrations of the glass with PET-MAD, 6 runs (104 atoms): 1,837 to 2,797 s each on 4 vCPUs (AMD EPYC).", "r²SCAN relaxation of the glass in our DFT code, 6 runs (104 atoms): 182 to 659 s each on 16 vCPUs (AMD EPYC).", "levels of the glass in our DFT code, once with HSE06 and twice with dielectric-dependent PBE0, 6 runs (104 atoms): 311 to 528 s each on 16 vCPUs (AMD EPYC, Intel Xeon).", "melt and quench of the film with PET-MAD, 16 runs (127 atoms): 792 to 2,170 s each on 4 vCPUs (AMD EPYC, Intel Xeon).", "relaxation of the sheet on the film with PET-MAD and D3, 16 runs (163 atoms): 271 to 661 s each on 4 vCPUs (AMD EPYC, Intel Xeon).", "r²SCAN+rVV10 relaxation of the stack in our DFT code, 16 runs (163 atoms): 82 to 175 s each on 16 vCPUs (AMD EPYC)."]}